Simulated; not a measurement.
{"formula": "Ge4Te3Se", "space_group": "R3m", "property": "phonon-limited carrier mobility", "of": {"carriers": "holes"}, "method": {"name": "An attempt at the iterated Boltzmann equation with all phonons and electron–phonon matrix elements in PBEsol at the structure given, dipoles and quadrupoles included, on bands that our own script fitted to HSE06's, with spin–orbit coupling in the bands but not in the permittivities", "program": "ABINIT 10.8.3, and our DFT code for HSE06's bands"}, "notes": ["The mobility is the ordered model's. Order can split the bands' edges, and scattering by disorder is left out, so the disordered alloy's may be several times lower."], "caution": "Some of these results are doubtful; see the notes after them.", "structure": {"cell": {"a": 8.236, "c": 10.785}, "sites": [["Ge", "3a", 0, 0, 0], ["Ge", "9b", 0.1575, 0.8425, 0.3335], ["Te", "9b", 0.1664, 0.8336, 0.802], ["Se", "3a", 0, 0, 0.4559]], "relaxed_in": "r²SCAN+rVV10", "starting_structure": "an ordered model of a disordered alloy, made by putting other elements into a structure from the Materials Project or the Crystallography Open Database and relaxing it with the learned potential PET-OMat"}, "values": {"drift_mobility_300K_cm2_per_V_s": null}, "ground_state": {"method": "r²SCAN+rVV10", "program": "our DFT code", "energy_above_hull_meV_per_atom": 47, "magnetic_order": "none"}, "notes_on_the_results": {"notes": ["No value is given, since with spin–orbit coupling, PBEsol leaves only 0.21 eV between the valence and conduction states at the band edge, and may even have them in the wrong order, and since our fit of PBEsol's bands to HSE06's misses some of HSE06's levels near the edge by too much.", "The run's numbers follow all the same, and may be far off. Its mobility at 300 K came out at 710 cm²/(V s) as a mean over directions, with 730 in the basal plane and 680 along c.", "Of the holes, 60% lie in six valleys near k = (0, 0.32, 0.8) in the cell's reciprocal vectors and 40% in one valley at the zone-boundary point k = (0, 0, 1.5) in the cell's reciprocal vectors (24 meV further from the gap). The valleys' places and number are PBEsol's, whose narrow direct gap can split one valley into several. HSE06 can misplace one valley against another by 0.1 eV, which could change the mobility severalfold.", "Averaged over the holes at 300 K, their conductivity mass is 0.18 mₑ as a mean over directions and their density-of-states mass, for all the valleys together, 1.39 mₑ. The mobility and that conductivity mass imply that they lose their momentum every 73 fs.", "With PBEsol's gap widened by 0.26 eV, and without spin–orbit coupling, the electronic permittivity is 29.8 and the static one 61.4 as a mean over directions. The difference between their inverses, 0.017, and the polar phonons' energy set how strongly those of long wavelength scatter. The highest phonon has 24 meV, though the polar ones that scatter most may lie lower. At shorter wavelengths the scattering keeps more of PBEsol's own screening.", "With a third as many wavevectors for the carriers, the mobility is 494% higher, so the value isn't converged.", "The remaining notes are on the crystal's structure and ground state.", "In r²SCAN+rVV10, a gap as narrow as this crystal's is often half the real one, or less."], "on_the_method": {"known_error": "It leaves out defects, dopants, polarons and two-phonon scattering, and our tests, in which ten mobilities came out 0.7 to 3.2 times those measured, had no run that failed a check, as this one did."}}, "run_times": {"this_property": ["ABINIT, PBEsol search for band valleys with its ground state (8 atoms, bands with spin–orbit coupling): 32 min on 32 vCPUs (AMD EPYC).", "ABINIT, PBEsol DFPT electron–phonon coupling with its ground state and iterative Boltzmann mobilities (8 atoms, 3×3×3 q-mesh, k-meshes up to 26×26×26 near the band edge, bands with spin–orbit coupling): 2.6 h on 60 vCPUs (AMD EPYC)."]}}